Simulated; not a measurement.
{"formula": "Ag9GaSe6", "space_group": "P2_13", "property": "orbital make-up of the electronic states", "method": {"name": "r²SCAN, with Löwdin's projections of the states", "program": "our DFT code", "known_error": "In our tests on 61 crystals, our DFT code and VASP agreed within 0.05 eV on a centre and 1 point on a share nine times in ten, but another choice of orbitals often changes a share by 10 to 60% of itself, and typically moves a centre by 0.1 eV, or by 0.3 for an early metal's d and 0.7 for a metal's p."}, "notes": ["Our DFT code projects the states on free atoms' orbitals, made orthogonal by Löwdin's method, and our own script averages over energy, so counts and shares are approximate.", "A shell's centre is the mean energy of the middle 80% of its filled states, over all its element's atoms, and its marks are the means around their 10% and 90% points. Its count includes its share of the bonds, so a formally empty shell has one too.", "Energies are from the valence-band top, and states are counted down to −12 eV, or −17 for Ga 4s, Ga 4p and Se 4p. A shell may have gaps between its marks, so its centre is a mean and needn't be a level. Weight in a distant band can pull a mark far out, and the centre too.", "The shares of the highest filled and the lowest empty state are means over any states that are degenerate with them. Those within 0.3 eV can differ, since a flatter band nearby can outweigh that state.", "These states are calculated without spin–orbit coupling, which would split Se 4p.", "The remaining notes are on the crystal's structure and ground state.", "r²SCAN puts Cu's and Ag's filled d levels too high, so such a compound's gap is typically 0.6 to 1.1 eV too narrow, and can close."], "caution": "Some of these results are doubtful; see the notes after them.", "values": {"filled_shells": {"Ag 4d": {"electrons_per_atom": 9.8, "centre_eV": -3.68, "lower_mark_eV": -4.8, "upper_mark_eV": -2.3}, "Ga 4s": {"electrons_per_atom": 1.0, "centre_eV": -7.55, "lower_mark_eV": -13.5, "upper_mark_eV": -3.6}, "Ga 4p": {"electrons_per_atom": 1.8, "centre_eV": null, "lower_mark_eV": null, "upper_mark_eV": -1.5}, "Se 4p": {"electrons_per_atom": 4.8, "centre_eV": -2.81, "lower_mark_eV": -5.4, "upper_mark_eV": -0.5}}, "shares_within_0.3_eV_of_the_valence_band_top_percent": {"Se 4p": 67, "Ag 4d": 27, "the rest": 5}, "shares_within_0.3_eV_of_the_conduction_band_bottom_percent": {"Se 4p": 29, "Ag 4d": 13, "Ga 4s": 2, "the rest": 56}, "shares_of_the_highest_filled_state_percent": {"Se 4p": 70, "Ag 4d": 26, "the rest": 4}, "shares_of_the_lowest_empty_state_percent": {"Se 4p": 20, "Ag 4d": 13, "Ga 4s": 3, "the rest": 63}}, "structure": {"cell": {"a": 11.186}, "sites": [["Ag", "12b", 0.0175, 0.0224, 0.2187], ["Ag", "12b", 0.0742, 0.8833, 0.6793], ["Ag", "12b", 0.0816, 0.617, 0.7107], ["Ga", "4a", 0.7422, 0.7422, 0.7422], ["Se", "4a", 0.2243, 0.2243, 0.2243], ["Se", "4a", 0.6196, 0.6196, 0.6196], ["Se", "4a", 0.9861, 0.9861, 0.9861], ["Se", "12b", 0.115, 0.1236, 0.6501]], "relaxed_in": "r²SCAN", "starting_structure": "a measured one from the Crystallography Open Database"}, "ground_state": {"method": "r²SCAN", "program": "our DFT code", "energy_above_hull_meV_per_atom": 0, "magnetic_order": "none"}, "notes_on_the_results": {"notes": ["Part of Ga 4p lies far down, among the s bands, which pull its lower mark down to −12.8 eV, and can pull its centre too, which comes out at −5.97 eV, so neither is given as a value.", "At the conduction-band bottom the band is so light that few k-points lie near it, so the shares within 0.3 eV of it may be off by 10 points.", "The rest of the states lies in shells that aren't named, such as most elements' outer s, or in no orbital, as between the atoms. At the conduction-band bottom it is so large that the named shells are a poor description. Most metals' empty p shells aren't projected on, so their neighbours' counts and shares take in part of that weight."]}, "run_times": {"this_property": ["Our DFT code, r²SCAN single point with density of states (64 atoms, 3×3×3 k-mesh, 5×5×5 k-mesh for the density of states): 11 min on 16 vCPUs (Intel Xeon)."]}}